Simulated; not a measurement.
{"formula": "Ba5As4", "space_group": "Cmce", "property": "refractive index and optical absorption", "method": {"name": "r²SCAN+rVV10 by independent particles, moved to HSE06's gap, without excitons, local fields, phonons or spin–orbit coupling", "program": "dft", "known_error": "In our tests on 54 crystals with direct gaps over 1.2 eV, it missed the refractive index measured below the gap by 3% on average, while Abbe numbers were about a quarter too high, and absorption near the edge was often only half the measured."}, "notes": ["Local fields, which are strong in a molecule or a molecular ion, would lower the index most along its bonds, and can halve the birefringence.", "The onsets share the error of HSE06's gap. In our tests on 150 semiconductors to which it gave 1 to 4 eV, HSE06 missed the measured gap by 0.3 eV on average, and was up to about 1 eV too narrow in ionic ones.", "Coordinates of k are in the reciprocal axes of the conventional cell."], "caution": "The crystal's structure or ground state is in some doubt; see the notes after the results.", "values": {"refractive_index_at_long_wavelengths": 2.95, "electronic_permittivity": 8.68, "refractive_index_at_589_nm": 3.63, "refractive_index_at_589_nm_by_polarisation": {"along a": 3.65, "along b": 3.5, "along c": 3.74}, "birefringence_at_long_wavelengths": 0.023, "birefringence_at_589_nm": 0.241, "abbe_number": null, "onset_of_direct_absorption_at_1_per_μm_eV": 1.56, "onset_above_band_gap_eV": 0.41, "onset_of_direct_absorption_at_10_per_μm_eV": 1.99, "direct_absorption_at_589_nm_per_μm": 13, "efficiency_of_an_ideal_solar_cell_0.5_μm_thick_by_direct_absorption_percent": 21.1}, "structure": {"cell": {"a": 16.849, "b": 8.544, "c": 8.618}, "sites": [["Ba", "4a", 0, 0, 0], ["Ba", "16g", 0.1469, 0.1689, 0.3357], ["As", "8d", 0.198, 0, 0], ["As", "8f", 0, 0.1051, 0.6042]], "relaxed_in": "r²SCAN+rVV10", "starting_structure": "a calculated one from the Open Quantum Materials Database"}, "ground_state": {"method": "r²SCAN+rVV10", "program": "dft", "energy_above_hull_meV_per_atom": 0, "magnetic_order": "none"}, "notes_on_the_results": {"notes": ["Every transition is moved up by 0.38 eV, which makes the least direct gap 1.50 eV, as in HSE06. The band gap in HSE06 is 1.15 eV, and without phonons nothing is absorbed between the two.", "The transition across r²SCAN+rVV10's least direct gap, at a point near k = (0, 0.39, 0), is forbidden or nearly so: its Kane energy 2|p|²/m is under 0.01 eV. The first transition at that point whose mean Kane energy is 1 eV or more lies 0.99 eV higher.", "The polarisations' onsets lie close together: their spread, from where one reaches 1 per μm to where all do, is 0.04 eV.", "Up to 9 eV, the mean ε₂, smoothed, has peaks of 9.0 at 2.9 eV, 11 at 3.7 eV, 10 at 4.4 eV and 8.2 at 5.5 eV.", "Light of 589 nm lies above the direct gap, so the index there is the real part of a complex one, which we haven't tested and which can change fast with the wavelength. The mean index doesn't rise from 656 nm to 486, where it is 3.45 and 3.39, so it has no Abbe number.", "Sunlight (AM1.5G) offers 42.7 mA/cm² above the band gap of 1.15 eV, of which a film 500 nm thick on a mirror, with no reflection at its front, absorbs 27.3 by direct transitions. With only the radiative loss of a perfect absorber with that gap, a film's efficiency would be 21.1%. With so indirect a gap a real film also absorbs with a phonon's help, as silicon does, and could be far more efficient.", "The remaining notes are on the crystal's structure and ground state.", "At its size, the gap in r²SCAN+rVV10 is typically 20 to 40% too narrow, by our tests, and can be under half the real one."]}, "run_times": {"this_property": ["HSE06 single point with band energies (18 atoms, 36 k-points, bands at 8 k-points): 57 s on 32 vCPUs (AMD EPYC).", "r²SCAN+rVV10 single point with independent-particle optics, 2 runs (18 atoms, 72 k-points): 34 s (1 k-point for the optics, 80 empty bands) and 13 min (156 empty bands) on 16 vCPUs (AMD EPYC).", "Together these used 4.1 vCPU-hours."]}}